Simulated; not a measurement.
{"formula": "Ca5Ge2P6", "space_group": "Pbam", "property": "spin–orbit splittings at the band edges", "method": {"name": "r²SCAN with spin–orbit coupling", "program": "dft", "known_error": "In our tests on 11 semiconductors with no atom heavier than tellurium, r²SCAN's split-off energies were typically 5% under the measured ones (in Carrier and Wei, arXiv:cond-mat/0403409), while its gaps are usually too narrow, and its spin splittings have had only one test against measurement (Sakano et al., arXiv:1205.3005)."}, "notes": ["The bands, and so the gap, were made self-consistent with spin–orbit coupling, with no atom moved.", "The crystal has an inversion, which with time reversal keeps every level twofold, so no band's spins are split.", "Coordinates of k are in the reciprocal axes of the conventional cell."], "caution": "The crystal's structure or ground state is in some doubt; see the notes after the results.", "structure": {"cell": {"a": 10.996, "b": 13.564, "c": 3.9}, "sites": [["Ca", "2a", 0, 0, 0], ["Ca", "4g", 0.071, 0.2481, 0], ["Ca", "4g", 0.161, 0.5073, 0], ["Ge", "4h", 0.1786, 0.7174, 0.5], ["P", "4g", 0.1822, 0.8263, 0], ["P", "4h", 0.0123, 0.6135, 0.5], ["P", "4h", 0.1587, 0.1009, 0.5]], "relaxed_in": "r²SCAN", "starting_structure": "a calculated one from the Alexandria database"}, "values": {"r²SCAN_gap_without_the_coupling_eV": 0.1, "r²SCAN_gap_with_the_coupling_eV": 0.1, "valence_top_at": "zone-boundary point k = (0.5, 0.5, 0)", "conduction_bottom_at": "Γ", "valence_spin_splitting_meV": 0, "valence_spin_splitting_coefficient_α_eV_Å": 0, "conduction_spin_splitting_meV": 0, "conduction_spin_splitting_coefficient_α_eV_Å": 0}, "ground_state": {"method": "r²SCAN", "program": "dft", "energy_above_hull_meV_per_atom": 49, "magnetic_order": "none"}, "notes_on_the_results": {"notes": ["Without the coupling, neither edge is a threefold level that lies clear of the other bands, so no split-off energy is given.", "The remaining notes are on the crystal's structure and ground state.", "In r²SCAN, a gap as narrow as this crystal's is often half the real one, or less."]}, "run_times": {"this_property": ["r²SCAN+SOC single point with band energies (26 atoms, 32 k-points, with a search for the band edges): 16 min on 16 vCPUs (AMD EPYC)."]}}